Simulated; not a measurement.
{"material": "amorphous Si₈₀Na₁₅Zn₅ oxide", "nominal_atomic_percent": {"Na": 5.5, "O": 63.3, "Si": 29.36, "Zn": 1.83}, "how_its_cells_were_made": "The learned potential PET-MAD-S 1.6 cooled 6 melts of about 101 atoms (starting temperature 4100 to 4500 K) at 90 to 99 K/ps, with its pressure corrected to DFT's, to 45% of their starting temperature, and then to 300 K in a few ps. VASP, in r²SCAN+rVV10 without spin, then relaxed each glass's atoms and volume at 0 K. Springs kept the hot anions from pairing. So fast a quench leaves more disorder than a real glass has, and the composition may really crystallise or unmix.", "cell": "Number 3 of 6. One cell's values scatter about the glass's.", "atoms_in_the_cell": {"Na": 4, "O": 62, "Si": 29, "Zn": 2}, "structure": {"method": "A learned potential's quench, last relaxed in r²SCAN+rVV10 by our DFT code.", "cubic_cell_side_angstrom": 11.153, "positions_angstrom": {"Na": [[7.8, 4.39, 10.02], [0.61, 10.24, 10.25], [5.44, 0.35, 7.31], [11.09, 3.08, 5.52]], "O": [[9.57, 0.73, 1.42], [8.9, 6.96, 8.71], [5.21, 0.3, 3.17], [3.51, 1.93, 4.63], [2.48, 6.19, 3.6], [3.84, 4.38, 5.06], [9.31, 9.69, 9.57], [10.76, 1.07, 10.31], [3.33, 10.22, 1.71], [1.63, 9.38, 7.94], [5.88, 1.98, 1.3], [6.15, 3.32, 8.53], [4.89, 8.93, 3.46], [5.51, 2.52, 6.31], [3.59, 2.63, 8.21], [9.54, 7.77, 1.82], [1.06, 7.45, 6.14], [7.69, 6.88, 6.3], [3.2, 2.3, 1.5], [1.82, 7.34, 1.26], [0.35, 9.91, 5.62], [0.98, 2.56, 7.46], [10.83, 5.4, 0.14], [5.71, 2.88, 3.72], [7.67, 1.15, 3.14], [10.14, 5.79, 6.6], [4.26, 0.57, 10.94], [11.03, 7.88, 10.09], [4.42, 6.79, 2.03], [4.3, 9.92, 8.16], [2.73, 9.64, 10.3], [3.26, 7.54, 8.81], [5.13, 6.79, 7.04], [5.8, 7.28, 9.54], [7.99, 4.7, 7.76], [9.4, 3.06, 0.13], [7.97, 9.89, 2.11], [10.36, 8.64, 7.54], [2.69, 0.66, 6.65], [4.57, 3.18, 10.58], [5.14, 9.2, 0.15], [3.02, 10.54, 4.31], [9.94, 0.92, 5.98], [5.63, 6.71, 4.48], [1.19, 5.65, 8.1], [1.87, 3.64, 3.45], [1.62, 1.02, 9.1], [1.24, 4.93, 5.57], [4.31, 5.15, 8.91], [7.98, 2.5, 6.52], [0.67, 3.15, 1.26], [9.88, 10.85, 3.73], [0.97, 1.02, 4.61], [6.94, 7.52, 2.45], [0.41, 3.45, 9.82], [8.08, 0.19, 7.79], [7.57, 8.21, 0.07], [2.74, 4.88, 1.32], [6.34, 4.7, 5.91], [8.12, 0.79, 10.37], [6.74, 9.83, 9.36], [9.86, 2.08, 8.3]], "Si": [[6.28, 8.6, 10.34], [10.9, 3.8, 0.1], [2.14, 3.48, 1.86], [8.69, 6.08, 7.32], [3.07, 9.17, 8.71], [8.96, 1.42, 7.16], [10.84, 0.05, 4.96], [0.62, 8.85, 6.8], [6.8, 3.56, 7.0], [2.54, 0.74, 5.04], [2.32, 1.72, 7.81], [4.11, 10.28, 3.14], [0.23, 2.03, 9.0], [8.75, 0.05, 2.62], [6.13, 1.58, 2.85], [6.2, 6.31, 5.92], [2.83, 6.38, 2.01], [4.62, 6.71, 8.56], [3.86, 10.19, 0.17], [5.46, 7.47, 3.08], [8.07, 10.71, 9.3], [0.62, 5.97, 6.67], [4.46, 2.0, 0.51], [4.61, 3.58, 9.02], [2.4, 4.82, 4.45], [8.08, 8.32, 1.63], [9.42, 1.41, 11.13], [9.86, 8.25, 9.03], [4.7, 2.99, 4.99]], "Zn": [[11.11, 7.27, 1.03], [0.63, 6.09, 9.75]]}}, "density": {"method": "The volume that VASP's r²SCAN+rVV10 gave after the learned potential's quench.", "known_error": "It was 4% from the measured density (root mean square) in 45 oxide glasses and dense films.", "g_per_cm3": 2.43}, "thermal_conductivity": {"method": "Calculated by the harmonic theory of Allen and Feldman, in r²SCAN+rVV10 without spin, by our plane-wave PAW DFT code. That relaxed the cell's atoms again at its volume, to 0.003 eV/Å, and found its force constants by perturbation theory, at 500 eV and Γ. They were interpolated to 4×4×4 wavevectors, with the long-ranged forces of the Born charges. A mode's diffusivity sums its couplings to the others by the heat flux, and we gave that sum's delta function a Gaussian's standard deviation of 1.5 meV, which is four spacings of the lower half of the modes. The modes have Bose–Einstein statistics, and the structure is frozen at every temperature. Anharmonicity, the long free paths of sound waves, any electrons' heat and a film's interfaces are left out.", "known_error": "It usually reads low, and it failed its check on films. For about 55 bulk oxide glasses at room temperature, it gave a median 0.8 of the measured value, and 0.65 to 1.1 for eight in ten. About a quarter of those were measured as diffusivities, which we multiplied by our own heat capacities. For 19 oxide and nitride films the median was 0.8 too, but that range was 0.5 to 1.6, and it predicted the changes between one laboratory's films no better than assuming none. In–Zn and In–Ga–Zn oxides read 0.45 to 0.75, and no oxide of Hf or Zr could be checked. Other temperatures are nearly unchecked, and the cold values can be much lower still, as Si₃N₄'s was at 100 K.", "at_300_k_w_per_m_k": 0.912, "along_x_y_and_z_at_300_k_w_per_m_k": [0.97, 0.837, 0.93], "by_temperature_w_per_m_k": {"100 K": 0.459, "150 K": 0.634, "200 K": 0.756, "250 K": 0.845, "300 K": 0.912, "400 K": 1.01, "500 K": 1.06, "600 K": 1.1}}, "dielectric_response": {"method": "Perturbation theory in r²SCAN+rVV10 by our DFT code, on a shifted 2×2×2 mesh, with the ions' part from the harmonic modes at Γ. One soft mode can dominate that part in a cell.", "known_error": "These weren't themselves checked against measurements. In 356 oxide cells both constants were a median 2% above those of a method in VASP, whose static constant erred by about 25% against measured oxides. That one was 1.6 to 1.8 times too high for five of nine films with much La or Zr, and only 0.4 to 0.6 of the four highest measured constants, those of Nb₂O₅, SrTa₂O₆, LaLuO₃ and a bismuth borate.", "electronic_dielectric_constant": 2.23, "static_dielectric_constant": 5.35, "mean_born_charges_e": {"Na": 1.11, "O": -1.63, "Si": 3.21, "Zn": 1.88}}, "run_times": ["r²SCAN+rVV10 relaxation, perturbation theory with a field and Allen–Feldman sums in our DFT code (97 atoms): 318 s on 16 vCPUs (AMD EPYC)."]}